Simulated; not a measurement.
{"formula": "AlF3", "space_group": "Im-3", "property": "band gap under pressure", "method": {"name": "r²SCAN, from cells of slightly less and more volume with the shape and atoms relaxed, at 0 K", "program": "dft", "known_error": "In our tests of r²SCAN on nine mostly stiff crystals without moments, the gap's dE/d ln V was on average 1.0 eV from the measured one and its dE/dP 7 meV per GPa, though a soft crystal's error per GPa can be many times that."}, "notes": ["The remaining notes are on the crystal's structure and ground state.", "The gap of a halide in r²SCAN is typically 25 to 35% too narrow, by our tests."], "values": {"gap_slope_with_pressure_meV_per_GPa": 121, "gap_slope_with_log_volume_eV": -6.57, "least_direct_gap_slope_with_log_volume_eV": -6.57, "hydrostatic_bulk_modulus_GPa": 54.4}, "measured": ["Measured on AlF3 (R-3c): bulk modulus 53.06 GPa (powder, 295 K, diamond-anvil X-ray diffraction)."], "structure": {"cell": {"a": 7.064}, "sites": [["Al", "8c", 0.25, 0.25, 0.25], ["F", "24g", 0, 0.2125, 0.2829]], "relaxed_in": "r²SCAN", "starting_structure": "a calculated one from the Open Quantum Materials Database"}, "ground_state": {"method": "r²SCAN", "program": "dft", "energy_above_hull_meV_per_atom": 0, "band_gap_eV": 8.95, "magnetic_order": "none"}, "notes_on_the_results": {"notes": ["With 2% less and more volume (steps of 0.02 in ln V), and the shape and atoms relaxed, the pressure changes by +1.23 and −0.95 GPa, which is a bulk modulus of 54.4 GPa.", "The r²SCAN gap changes by +136 meV when squeezed and by −127 meV when stretched, so dE/d ln V is −6.57 eV and dE/dP is 120.8 meV per GPa.", "The gap stays direct, so the least direct gap has nearly the same slope."]}, "run_times": {"this_property": ["r²SCAN relaxation in a fixed cell, 3 runs (16 atoms, 6×6×6 k-mesh): from 6 s to 9 s (both of those: 4 steps) on 16 vCPUs (AMD EPYC), summing to 23 s.", "r²SCAN single point with band energies, 3 runs (16 atoms, 4×4×4 k-mesh, bands at 25 k-points): 7 to 8 s each on 4 vCPUs (AMD EPYC), summing to 23 s.", "Together these used 7.7 vCPU-minutes."]}}